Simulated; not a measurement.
{"material": "Lu₅Si₃ on 4H-SiC(0001)", "family": "contacts to silicon carbide", "design": {"semiconductor": "4H-SiC", "face": "(0001)", "contact": "Lu5Si3"}, "name": "Lu₅Si₃ on 4H-SiC(0001)", "semiconductor": "4H-SiC", "semiconductor_face": "(0001)", "contact": "Lu5Si3", "contact_structure": "relaxed from COD 7222809", "contact_space_group": "P6_3/mcm", "spin": "none, so any magnetic order is left out", "terminating_element": null, "segregated_element": null, "method": "Periodic cells of alternating semiconductor and contact, each with two interfaces and its own orientation of the contact, which takes the strain. The learned potential PET-MAD chose each cell's endings and arrangement. Our DFT code then relaxed all but the semiconductor's middle in r²SCAN (PAW, 480 eV). A barrier joins r²SCAN's Fermi level to the bulk's HSE06 band edges through the electrostatic potential in that middle, with spin–orbit coupling in the valence edge. It is the named face's, and the interface energy is the mean of that face's and the opposite one's. The interface energy is against the bulk semiconductor and the strained contact, whose strain energy is the learned potential's, at the chemical potentials given, which are in the middle of any range that is left free, and against the pure element for any added atoms. That with no reservoir has each cell at the potentials that favour it least, of those that the two crystals allow. A relaxation has settled once its forces are under 0.12 eV/Å and the next step promises under 0.03 eV, or once they are under 0.35 eV/Å and two steps have gained under 0.03 eV.", "check_against_measurements": {"summary": "This method failed its comparison with measurements on such contacts. Against 8 published barriers of cleanly laid or reacted contacts on bare 6H-SiC, it was 0.39 eV off (root mean square), and 0.18 eV too high on average. Seven more, on oxygen-covered 3C-SiC, were 0.71 eV too low. Over all 15, the difference between two contacts was 0.51 eV off, which is worse than the 0.41 eV of predicting none, and had the right sign in only 12 of 23 pairs that differ by 0.2 eV or more. Most compounds, and interface energies, are unchecked. The calculated gaps are 0.11 to 0.14 eV under the measured ones in Hara's thesis (Kyoto University). So these values are this method's, and aren't known to be a real contact's.", "properties": {}}, "known_limit": "Where our DFT code holds a lanthanide's 4f shell in the core, it uses pslibrary's PAW files with an added f projector. That projector was set by agreement with VASP, so a repeat in VASP isn't wholly independent.", "notes": ["with one cell, the barrier is that of the arrangement found, and another search could give a different one", "on this polar face the barrier is rough, as the potential's slope in the semiconductor's middle is followed in a straight line to the face", "the 4f electrons of Lu are held in the core, as for a trivalent atom", "every interface is clean and at 0 K; the search lets the outer 3 to 4 Å of each crystal mix, which for a reactive metal can take up most or all of the contact, as that may be only 11 Å thick", "the search is short and can miss the lowest arrangement, and the barriers have no image lowering or band bending", "the k-mesh is shifted to leave out the zone's centre, so states at a band's very edge aren't sampled; a negative barrier means that the Fermi level lies in the band, and its size is rough", "VASP supplied the band edges' small steps from the k-mesh to the true extrema, and the spin–orbit shift", "the search could add or remove outer atoms, so the element that meets the contact needn't be the one that usually ends this face"], "electron_barrier_eV": 1.37, "hole_barrier_eV": 1.76, "hse06_band_gap_eV": 3.14, "interface_energy_J_per_m2": 1.7, "interface_energy_with_no_reservoir_J_per_m2": 1.71, "values_are": "means over the cells", "cells_without_a_result": 0, "barrier_standard_error_eV": 0.27, "barrier_standard_error_is": "from the 0.27 eV by which such a contact's cells usually scatter", "chemical_potentials_against_the_elements_eV": {"Si": -0.36, "C": -0.36, "Lu": -1.06}, "cells": [{"contact_face": "(0001)", "contact_strains_percent": [-0.7, -0.7], "area_angstrom2": 57.4, "formula": "C64Lu23Si78", "electron_barrier_eV": 1.37, "hole_barrier_eV": 1.76, "interface_energy_J_per_m2": 1.7, "rough_electron_barrier_at_the_opposite_face_eV": 1.15, "k_mesh": [4, 4, 1], "largest_force_eV_per_angstrom": 0.099, "relaxation_settled": true, "thickest_mixed_layer_angstrom": 1.4, "contact_atoms": 38, "contact_atoms_over_3.6_angstrom_from_the_semiconductors": 24, "structure_from_the_learned_potential": {"lattice_angstrom": [[-1.538, 7.991, 0.0], [-6.152, -5.327, 0.0], [-3.334, 1.647, 37.618]], "species": ["Si", "Si", "Si", "Lu", "Lu", "Lu", "Si", "Si", "Si", "C", "Lu", "Lu", "Lu", "Lu", "Lu", "C", "C", "C", "C", "C", "C", "C", "Si", "Si", "Si", "Si", "Si", "Si", "Si", "C", "C", "C", "C", "C", "C", "C", "Si", "Si", "Si", "Si", "Si", "Si", "Si", "C", "C", "C", "C", "C", "C", "C", "Si", "Si", "Si", "Si", "Si", "Si", "Si", "C", "C", "C", "C", "C", "C", "C", "Si", "Si", "Si", "Si", "Si", "Si", "Si", "C", "C", "C", "C", "C", "C", "C", "Si", "Si", "Si", "Si", "Si", "Si", "Si", "C", "C", "C", "C", "C", "C", "C", "Si", "Si", "Si", "Si", "Si", "Si", "Si", "C", "C", "C", "C", "C", "C", "C", "Si", "Si", "Si", "Si", "Si", "Si", "Si", "C", "C", "C", "C", "C", "C", "C", "Si", "Si", "Si", "Si", "Si", "Si", "Si", "C", "C", "C", "C", "C", "C", "C", "Si", "Si", "Si", "Si", "Si", "Si", "Si", "Si", "Si", "Si", "Lu", "Lu", "Lu", "Lu", "Lu", "Lu", "Si", "Lu", "Si", "Lu", "Si", "Lu", "Lu", "Si", "Lu", "Lu", "Lu", "Si", "Si", "Lu", "Lu"], "cartesian_positions_angstrom": [[-2.016, -2.215, -17.085], [-1.804, 2.126, -16.273], [-6.147, 2.074, -16.13], [-4.11, 3.845, -15.143], [-1.269, -0.465, -15.039], [-0.684, 4.624, -15.053], [-4.129, -1.522, -14.86], [-2.333, 1.972, -14.029], [-6.359, 2.583, -13.854], [-5.283, -1.209, -13.32], [-6.115, -3.202, -12.506], [-4.581, 0.809, -12.542], [-3.252, -1.844, -12.17], [-1.494, 6.372, -12.0], [-3.024, 3.481, -11.956], [-3.14, -0.055, -10.484], [-4.54, 2.626, -10.417], [-3.086, 5.332, -10.448], [-6.161, -5.306, -10.396], [-1.496, 2.658, -10.422], [-4.652, -2.69, -10.424], [-6.158, 0.081, -10.426], [-1.58, -0.848, -9.778], [-3.039, 1.687, -9.776], [-4.684, -0.887, -9.79], [-4.662, 4.404, -9.77], [-1.478, 4.442, -9.757], [-6.101, 1.833, -9.755], [-6.153, -3.573, -9.723], [-1.553, -0.895, -7.892], [-3.07, 1.768, -7.884], [-4.617, 4.429, -7.89], [-1.538, 4.454, -7.879], [-4.625, -0.898, -7.891], [-6.14, 1.789, -7.865], [-6.154, -3.556, -7.844], [-1.537, 6.232, -7.246], [-3.083, -1.783, -7.247], [-3.072, 3.55, -7.251], [-4.61, 0.878, -7.245], [-1.543, 0.878, -7.24], [-6.155, -1.776, -7.239], [-6.152, 3.551, -7.218], [-1.543, 0.88, -5.357], [-3.071, 3.548, -5.353], [-6.151, -1.78, -5.353], [-1.529, 6.219, -5.348], [-3.078, -1.777, -5.35], [-4.612, 0.88, -5.351], [-6.159, 3.562, -5.334], [-6.165, -3.553, -4.719], [-1.533, 4.439, -4.724], [-4.615, -0.893, -4.721], [-6.143, 1.782, -4.722], [-1.536, -0.89, -4.724], [-3.075, 1.771, -4.723], [-4.612, 4.437, -4.723], [-6.152, -3.552, -2.836], [-1.538, 4.44, -2.836], [-4.614, -0.888, -2.836], [-6.152, 1.776, -2.836], [-1.538, -0.888, -2.836], [-3.076, 1.776, -2.836], [-4.614, 4.44, -2.836], [-4.614, -2.664, -2.205], [-6.152, 0.0, -2.205], [-3.076, 0.0, -2.205], [-4.614, 2.664, -2.205], [0.0, 0.0, -2.205], [-1.538, 2.664, -2.205], [-3.076, 5.327, -2.205], [-4.614, -2.664, -0.312], [-6.152, 0.0, -0.312], [-3.076, 0.0, -0.312], [-4.614, 2.664, -0.312], [0.0, 0.0, -0.312], [-1.538, 2.664, -0.312], [-3.076, 5.327, -0.312], [-6.152, -3.552, 0.312], [-1.538, 4.44, 0.312], [-4.614, -0.888, 0.312], [-6.152, 1.776, 0.312], [-1.538, -0.888, 0.312], [-3.076, 1.776, 0.312], [-4.614, 4.44, 0.312], [-6.152, -3.552, 2.199], [-1.538, 4.44, 2.199], [-4.614, -0.888, 2.199], [-6.152, 1.776, 2.199], [-1.538, -0.888, 2.199], [-3.076, 1.776, 2.199], [-4.614, 4.44, 2.199], [-1.538, 0.888, 2.83], [-3.076, 3.552, 2.83], [-6.152, -1.776, 2.83], [-1.538, 6.215, 2.83], [-3.076, -1.776, 2.83], [-4.614, 0.888, 2.83], [-6.152, 3.552, 2.83], [-1.528, 0.897, 4.729], [-3.08, 3.548, 4.722], [-6.145, -1.78, 4.734], [-1.547, 6.223, 4.725], [-3.062, -1.758, 4.737], [-4.622, 0.882, 4.733], [-6.147, 3.546, 4.725], [-6.134, -3.556, 5.357], [-1.536, 4.442, 5.326], [-4.611, -0.89, 5.367], [-6.163, 1.77, 5.348], [-1.531, -0.867, 5.368], [-3.079, 1.771, 5.342], [-4.614, 4.448, 5.336], [-4.626, 4.455, 7.222], [-1.527, 4.453, 7.209], [-3.077, 1.772, 7.234], [-6.133, -3.556, 7.252], [-6.171, 1.76, 7.242], [-1.54, -0.859, 7.265], [-4.614, -0.889, 7.301], [-3.075, 5.338, 7.809], [-4.627, 2.667, 7.804], [-1.53, 2.671, 7.81], [-7.683, 2.667, 7.892], [-4.61, -2.672, 7.915], [-6.164, 0.0, 7.909], [-3.075, 0.016, 7.914], [-3.079, 5.332, 9.664], [-4.603, 2.673, 9.659], [-1.551, 2.671, 9.664], [-7.68, 2.668, 9.818], [-4.601, -2.678, 9.867], [-3.079, 0.021, 9.868], [-6.173, -0.02, 9.865], [-3.075, 1.861, 10.376], [-4.541, 4.399, 10.374], [-1.622, 4.401, 10.371], [-1.524, -0.939, 10.42], [-6.096, 1.81, 10.411], [-6.218, -3.528, 10.422], [-4.612, -0.892, 10.499], [-3.118, 6.112, 12.682], [-5.261, 2.221, 12.67], [-0.821, 2.296, 12.684], [-3.096, 0.334, 12.702], [-6.443, -0.208, 12.688], [-4.278, -2.81, 12.71], [-3.069, 3.55, 13.688], [-7.677, 2.649, 13.959], [-2.717, -1.536, 15.634], [-2.17, 1.227, 15.494], [-4.963, 1.109, 15.444], [-1.486, 5.452, 15.444], [-6.113, -2.253, 15.457], [-5.495, 3.932, 15.538], [-3.058, 3.545, 17.08], [-7.718, 2.667, 17.151], [-5.211, 2.294, 18.322], [-3.062, 0.454, 18.992], [-4.218, -2.864, 18.941], [-6.389, -0.265, 18.081], [-3.019, 6.018, 18.704], [-0.885, 2.337, 18.363], [-2.381, 3.761, 20.537], [-7.281, 2.065, 20.554]]}, "structure_relaxed_in_r2scan": {"lattice_angstrom": [[-1.538, 7.991, 0.0], [-6.152, -5.327, 0.0], [-3.742, 1.449, 37.447]], "species": ["Si", "Si", "Si", "Lu", "Lu", "Lu", "Si", "Si", "Si", "C", "Lu", "Lu", "Lu", "Lu", "Lu", "C", "C", "C", "C", "C", "C", "C", "Si", "Si", "Si", "Si", "Si", "Si", "Si", "C", "C", "C", "C", "C", "C", "C", "Si", "Si", "Si", "Si", "Si", "Si", "Si", "C", "C", "C", "C", "C", "C", "C", "Si", "Si", "Si", "Si", "Si", "Si", "Si", "C", "C", "C", "C", "C", "C", "C", "Si", "Si", "Si", "Si", "Si", "Si", "Si", "C", "C", "C", "C", "C", "C", "C", "Si", "Si", "Si", "Si", "Si", "Si", "Si", "C", "C", "C", "C", "C", "C", "C", "Si", "Si", "Si", "Si", "Si", "Si", "Si", "C", "C", "C", "C", "C", "C", "C", "Si", "Si", "Si", "Si", "Si", "Si", "Si", "C", "C", "C", "C", "C", "C", "C", "Si", "Si", "Si", "Si", "Si", "Si", "Si", "C", "C", "C", "C", "C", "C", "C", "Si", "Si", "Si", "Si", "Si", "Si", "Si", "Si", "Si", "Si", "Lu", "Lu", "Lu", "Lu", "Lu", "Lu", "Si", "Lu", "Si", "Lu", "Si", "Lu", "Lu", "Si", "Lu", "Lu", "Lu", "Si", "Si", "Lu", "Lu"], "cartesian_positions_angstrom": [[-1.244, -2.444, -16.978], [-1.678, 2.352, -16.336], [-6.082, 2.246, -16.07], [-4.045, 4.032, -15.097], [-1.202, -0.354, -15.21], [-0.578, 4.743, -15.133], [-4.043, -1.384, -14.881], [-2.354, 2.025, -14.133], [-6.355, 2.61, -13.788], [-5.239, -1.208, -13.348], [-6.153, -3.184, -12.5], [-4.527, 0.802, -12.628], [-3.294, -1.867, -12.168], [-1.489, 6.361, -11.973], [-3.059, 3.469, -11.948], [-3.134, -0.052, -10.492], [-4.567, 2.63, -10.411], [-3.093, 5.321, -10.45], [-6.169, -5.313, -10.393], [-1.513, 2.654, -10.428], [-4.651, -2.7, -10.425], [-6.172, 0.068, -10.422], [-1.584, -0.854, -9.776], [-3.06, 1.696, -9.778], [-4.686, -0.889, -9.801], [-4.667, 4.402, -9.757], [-1.494, 4.432, -9.756], [-6.118, 1.821, -9.751], [-6.159, -3.577, -9.726], [-1.557, -0.895, -7.883], [-3.07, 1.752, -7.881], [-4.619, 4.431, -7.874], [-1.546, 4.44, -7.876], [-4.631, -0.895, -7.89], [-6.153, 1.785, -7.86], [-6.16, -3.555, -7.848], [-1.545, 6.219, -7.252], [-3.091, -1.78, -7.252], [-3.08, 3.538, -7.255], [-4.62, 0.88, -7.247], [-1.543, 0.878, -7.231], [-6.158, -1.778, -7.236], [-6.158, 3.549, -7.226], [-1.541, 0.882, -5.342], [-3.078, 3.545, -5.356], [-6.156, -1.776, -5.346], [-1.544, 6.214, -5.354], [-3.082, -1.779, -5.354], [-4.616, 0.884, -5.35], [-6.154, 3.552, -5.339], [-6.155, -3.553, -4.72], [-1.543, 4.438, -4.726], [-4.617, -0.89, -4.723], [-6.155, 1.773, -4.724], [-1.542, -0.892, -4.724], [-3.079, 1.772, -4.724], [-4.615, 4.438, -4.724], [-6.152, -3.552, -2.836], [-1.538, 4.44, -2.836], [-4.614, -0.888, -2.836], [-6.152, 1.776, -2.836], [-1.538, -0.888, -2.836], [-3.076, 1.776, -2.836], [-4.614, 4.44, -2.836], [-4.614, -2.664, -2.205], [-6.152, 0.0, -2.205], [-3.076, 0.0, -2.205], [-4.614, 2.664, -2.205], [0.0, 0.0, -2.205], [-1.538, 2.664, -2.205], [-3.076, 5.327, -2.205], [-4.614, -2.664, -0.312], [-6.152, 0.0, -0.312], [-3.076, 0.0, -0.312], [-4.614, 2.664, -0.312], [0.0, 0.0, -0.312], [-1.538, 2.664, -0.312], [-3.076, 5.327, -0.312], [-6.152, -3.552, 0.312], [-1.538, 4.44, 0.312], [-4.614, -0.888, 0.312], [-6.152, 1.776, 0.312], [-1.538, -0.888, 0.312], [-3.076, 1.776, 0.312], [-4.614, 4.44, 0.312], [-6.152, -3.552, 2.199], [-1.538, 4.44, 2.199], [-4.614, -0.888, 2.199], [-6.152, 1.776, 2.199], [-1.538, -0.888, 2.199], [-3.076, 1.776, 2.199], [-4.614, 4.44, 2.199], [-1.538, 0.888, 2.83], [-3.076, 3.552, 2.83], [-6.152, -1.776, 2.83], [-1.538, 6.215, 2.83], [-3.076, -1.776, 2.83], [-4.614, 0.888, 2.83], [-6.152, 3.552, 2.83], [-1.531, 0.896, 4.72], [-3.074, 3.554, 4.722], [-6.142, -1.774, 4.73], [-1.545, 6.221, 4.72], [-3.077, -1.765, 4.73], [-4.618, 0.885, 4.73], [-6.15, 3.547, 4.72], [-6.138, -3.552, 5.352], [-1.531, 4.446, 5.337], [-4.612, -0.884, 5.378], [-6.161, 1.77, 5.352], [-1.54, -0.871, 5.353], [-3.075, 1.772, 5.337], [-4.618, 4.446, 5.335], [-4.619, 4.45, 7.209], [-1.53, 4.451, 7.212], [-3.073, 1.774, 7.212], [-6.13, -3.55, 7.246], [-6.163, 1.767, 7.246], [-1.541, -0.862, 7.249], [-4.611, -0.88, 7.305], [-3.077, 5.335, 7.815], [-4.612, 2.67, 7.813], [-1.533, 2.672, 7.814], [-7.685, 2.671, 7.898], [-4.596, -2.669, 7.913], [-6.168, -0.001, 7.918], [-3.07, 0.028, 7.919], [-3.085, 5.335, 9.657], [-4.61, 2.668, 9.652], [-1.529, 2.681, 9.654], [-7.68, 2.672, 9.837], [-4.587, -2.683, 9.866], [-3.059, 0.046, 9.881], [-6.183, -0.001, 9.879], [-3.069, 1.932, 10.402], [-4.508, 4.375, 10.408], [-1.658, 4.389, 10.407], [-1.521, -0.948, 10.401], [-6.085, 1.824, 10.416], [-6.209, -3.515, 10.41], [-4.609, -0.888, 10.482], [-3.046, 6.231, 12.704], [-5.344, 2.205, 12.732], [-0.718, 2.231, 12.702], [-3.082, 0.38, 12.622], [-6.446, -0.221, 12.685], [-4.209, -2.797, 12.741], [-3.043, 3.563, 13.219], [-7.694, 2.661, 14.118], [-2.626, -1.58, 15.632], [-2.021, 1.171, 16.013], [-4.892, 1.047, 15.415], [-1.423, 5.441, 15.577], [-6.103, -2.248, 15.468], [-5.462, 3.933, 15.521], [-3.213, 3.513, 17.1], [-7.388, 2.555, 17.225], [-5.138, 2.325, 19.021], [-3.058, 0.334, 18.784], [-4.218, -2.888, 18.62], [-6.386, -0.316, 18.276], [-2.983, 5.954, 18.613], [-0.974, 2.214, 18.2], [-2.678, 3.651, 20.363], [-7.668, 2.148, 20.542]]}}], "run_times": ["structure search with the learned potential PET-MAD (165 atoms): 813 s on 16 vCPUs (AMD EPYC).", "r²SCAN relaxation in our DFT code (165 atoms): 447 s on 16 vCPUs (AMD EPYC).", "r²SCAN single point in our DFT code (165 atoms): 370 s on 16 vCPUs (AMD EPYC)."]}